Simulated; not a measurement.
{"formula": "InSeCl", "space_group": "P2_1/c", "property": "electric field gradients and quadrupole couplings", "method": {"name": "r²SCAN+rVV10", "program": "dft", "known_error": "In our tests on 74 crystals, 83 quadrupole couplings of various elements lay typically 10% from the measured ones, and within 25% four times in five, though small ones can be far off."}, "notes": ["The gradients are for atoms at rest. Vzz is the tensor's principal value of largest size. A coupling is the size of eQVzz/h, for the isotope's tabulated quadrupole moment Q (Stone, IAEA, INDC(NDS)-0833, 2021).", "Spin–orbit coupling is left out, which can move the gradients at and beside In. In our tests it moved some heavy elements' by next to nothing, and Bi's in Bi₂Se₃ by over half.", "The remaining notes are on the crystal's structure and ground state.", "The gap in r²SCAN+rVV10 is typically 20 to 30% too narrow, by our tests."], "caution": "Some of these results are doubtful; see the notes after them.", "structure": {"cell": {"a": 6.665, "b": 7.504, "c": 6.892, "beta": 112.87}, "sites": [["In", "4e", 0.0278, 0.1257, 0.2342], ["Se", "4e", 0.2496, 0.1199, 0.9822], ["Cl", "4e", 0.2457, 0.6232, 1.0096]], "relaxed_in": "r²SCAN+rVV10", "starting_structure": "a guess, made by putting other elements into another crystal's structure, and relaxing or resizing it with learned potentials"}, "values": {"sites": {"In": {"Vzz_1e21_V_per_m2": -17.2, "asymmetry": 0.55, "isotope": "115In", "quadrupole_coupling_size_MHz": 321, "highest_NQR_line_MHz": 52.1}, "Se": {"Vzz_1e21_V_per_m2": -11.1, "asymmetry": 0.54}, "Cl": {"Vzz_1e21_V_per_m2": -3.86, "asymmetry": 0.94, "Vzz_axis": "at 77° to its shortest bond (to In)", "isotope": "35Cl", "quadrupole_coupling_size_MHz": 7.63, "highest_NQR_line_MHz": 4.34}}}, "ground_state": {"method": "r²SCAN+rVV10", "program": "dft", "energy_above_hull_meV_per_atom": 0, "magnetic_order": "none"}, "notes_on_the_results": {"notes": ["By Löwdin's projections, Cl's p orbital along the axis of Vzz holds 1.86 electrons, and the two across it 1.78 each on average. These counts move charge from anions to cations, so they compare only between sites with like neighbours, and to about 0.03 electron. In our tests an imbalance of under 0.2 electron followed the gradient poorly.", "Where the asymmetry is near 1, Vzz's sign and axis say little."]}, "run_times": {"this_property": ["r²SCAN+rVV10 single point with electric field gradients (12 atoms, 120 k-points): 13 s on 16 vCPUs (Intel Xeon).", "r²SCAN+rVV10 single point (12 atoms, 120 k-points): 12 s on 16 vCPUs (Intel Xeon).", "Together these used 6.7 vCPU-minutes."]}}